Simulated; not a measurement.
{"formula": "La5Si3", "space_group": "I4/mcm", "property": "relaxed structure and ground state", "method": {"name": "PBE", "program": "VASP 6.6.1", "in_general": "The crystal is relaxed with density functional theory in VASP, a plane-wave PAW code, using PBE, a GGA functional, with spin. DFT starts from a learned potential's guess (PET-MAD or PET-OMat) where that lies near the starting structure, and from the starting structure too where the guess goes far. A few collinear magnetic orders are tried wherever a moment survives, and the relaxation keeps the starting symmetry unless such an order lowers it. All this is at 0 K, for perfectly ordered crystals, without zero-point energy, spin–orbit coupling, a Hubbard U or long-range dispersion forces. VASP gives the energies, forces and stresses, and our own optimiser moves the atoms and the cell, with the stress corrected for the finite cutoff."}, "values": {"volume_Å3_per_atom": 27.92, "density_g_per_cm3": 5.79, "formation_energy_eV_per_atom": -0.603, "band_gap_eV": 0.0, "magnetic_order": "none"}, "structure": {"cell": {"a": 8.014, "c": 13.914}, "sites": [["La", "4c", 0, 0, 0], ["La", "16l", 0.1789, 0.6789, 0.1472], ["Si", "4a", 0, 0, 0.25], ["Si", "8h", 0.3871, 0.8871, 0]], "relaxed_in": "PBE", "starting_structure": "a measured one from the Crystallography Open Database", "before_relaxation": {"space_group": "I4/mcm", "cell": {"a": 7.976, "c": 14.107}, "sites": [["La", "4c", 0, 0, 0], ["La", "16l", 0.1769, 0.6769, 0.1466], ["Si", "4a", 0, 0, 0.25], ["Si", "8h", 0.3865, 0.8865, 0]]}}, "measured": ["Measured at an unlisted temperature: a = 7.976 Å and c = 14.107 Å (Gout et al., Journal of Alloys and Compounds 338, 153, 2002; COD 1531377). The relaxed volume is 0.4% smaller. In the measured cell, the relaxed fractional coordinates put every atom within 0.03 Å of its measured place."], "notes_on_the_results": {"notes": ["Relaxed La₅Si₃: space group I4/mcm, 16 atoms in the primitive cell, 27.92 Å³ per atom, 5.79 g/cm³", "Neighbours: La1 has 6 Si (4 at 3.23 and 2 at 3.48 Å) and 8 La at 3.59 Å. La2 has 5 Si (1 at 3.12, 2 at 3.15 and 2 at 3.27 Å) and 11 La (3 at 3.28 to 3.59 and 8 at 4.05 to 4.17 Å). Si1 has 10 La (8 at 3.27 and 2 at 3.48 Å). Si2 has 1 Si at 2.56 Å and 8 La (2 at 3.12, 4 at 3.15 and 2 at 3.23 Å).", "Formation energy: −0.603 eV per atom, from double hcp La (space group P6_3/mmc) and Si (space group Fd-3m).", "Magnetism: no moments. No lower state came from starting with parallel or opposed spins.", "Band gap (PBE): none, so it is a metal. The density of states at the Fermi level, averaged over about 0.1 eV, is 1.08 per eV per atom."]}, "run_times": {"this_calculation": ["VASP, PBE single point, 10 runs: from 36 s (16 atoms, 75 k-points, light settings) to 14 min (32 atoms, 32 k-points, spin-polarised, light settings) on 32 vCPUs, summing to 29 min.", "The learned potential PET-OMat, finite-difference Hessian to precondition DFT's relaxation (16 atoms): 8 s on 4 vCPUs (Intel Xeon).", "VASP, PBE relaxation (16 atoms, 75 k-points, 3 steps): 2.8 min on 32 vCPUs (AMD EPYC).", "VASP, PBE single point with band energies (16 atoms, 5×5×5 k-mesh, bands at 49 k-points): 5.0 min on 32 vCPUs (AMD EPYC).", "Together these used 19 vCPU-hours."]}}